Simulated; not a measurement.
{"formula": "NaBiSnS3", "space_group": "P2_1/m", "property": "Bader charges", "method": {"name": "r²SCAN+rVV10, with Bader's analysis of the density", "program": "our DFT code", "known_error": "In our tests on over 100 crystals, our DFT code's and VASP's mean charges of an element differed by 0.01 e in the median, and by about 0.3 e at most, in perchlorates, where our DFT code's match a calculation with all the electrons."}, "notes": ["Sites are numbered by element in the order of the structure's list, and are given only where an element's atoms differ by 0.05 e or more.", "A Bader charge is not an oxidation state: in a salt it's usually smaller, and in an alloy it also counts how the atoms share the space.", "Our own script averages the atoms' charges, and gives any maximum of the density on a bond between two like atoms of a non-metal or metalloid to those atoms.", "The values leave out spin–orbit coupling.", "The remaining notes are on the crystal's structure and ground state.", "Without spin–orbit coupling, the gap in r²SCAN+rVV10 of a compound of Pb, Bi or Po can be far wider than the real one, as it is in PbTe and Bi₂Te₃.", "With spin–orbit coupling a gap in r²SCAN+rVV10 is usually too narrow, so it needn't be nearer the real one than the gap without."], "values": {"mean_charges_e": {"Na": 0.86, "Bi": 1.33, "Sn": 0.98, "S": -1.06}, "charges_of_unlike_sites_e": {"S1": -1.09, "S2": -1.08, "S3": -1.01}, "mean_basin_volumes_Å3": {"Na": 9.5, "Bi": 21.2, "Sn": 25.6, "S": 31.4}}, "structure": {"cell": {"a": 6.852, "b": 3.938, "c": 11.501, "beta": 104.08}, "sites": [["Na", "2e", 0.0636, 0.25, 0.1662], ["Bi", "2e", 0.5544, 0.25, 0.15], ["Sn", "2e", 0.3168, 0.25, 0.5465], ["S", "2e", 0.2309, 0.25, 0.9476], ["S", "2e", 0.6275, 0.25, 0.7402], ["S", "2e", 0.8591, 0.25, 0.367]], "relaxed_in": "r²SCAN+rVV10", "starting_structure": "a calculated one from the Alexandria database"}, "ground_state": {"method": "r²SCAN+rVV10", "program": "our DFT code", "energy_above_hull_meV_per_atom": 55, "magnetic_order": "none"}, "run_times": {"this_property": ["Our DFT code, r²SCAN+rVV10 single point with Bader charges (12 atoms, 144 k-points): 12 s on 16 vCPUs (Intel Xeon)."]}}